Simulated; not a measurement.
{"material": "amorphous Al₀.₆B₀.₄O₁.₅ on SiGe", "family": "amorphous insulators on silicon, germanium and other cubic channels", "design": {"channel": "SiGe", "host": "Al", "guest": "B", "share": 0.4, "nitrogen": 0}, "what": "one cell of amorphous Al₀.₆B₀.₄O₁.₅", "formula": "Al30B20O75", "method": "Quenched from the melt with the learned potential PET-MAD, which also gave the vibrations, and relaxed with its cell in r²SCAN (our DFT code). The gap with vibrations is from one snapshot, so its difference from the gap at rest is noisy. A gap is at Γ. It passes over one filled level for every 20 anions, and up to as many empty ones that are spread over fewer than ten atoms. The optical permittivity is from r²SCAN in VASP.", "check_against_measurements": {"summary": "This method failed its check, against internal photoemission from one group on 12 channels and photoemission from seven groups on silicon. Between channels, a change in the insulator's conduction edge over the channel's valence edge was 0.68 eV off (root mean square), where 0.5 was allowed and predicting no change gives 0.70. A change of insulator was 0.69 eV off for electrons, against 0.64, and 0.87 for holes, against 0.92. Without silica, both were about twice as far off as predicting no change. Against internal photoemission, the conduction edges of insulators other than silica lay 0.5 eV too low on silicon, on average, and 0.5 eV too high on germanium. Barriers for holes were 0.7 eV too high on average, and Al₂O₃'s and HfO₂'s on silicon 0.9 to 2.3 eV too high. Nine of the alloy channels weren't compared, SiGe among them. The channel's gap, which the barrier for electrons subtracts, is unchecked, as are the density, the permittivity and the bonds.", "properties": {}}, "caveats": ["By our own rule, a cell is partly crystallised if its cations' strongest Bragg peak is over half a perfect crystal's. Glassy ones have 0.15 to 0.4 of it, and some lie between.", "The hybrid's gaps of these glasses can miss those of real films by about 2 eV either way. Silica's is 9.9 eV against a measured 8.9 (Afanas'ev and Stesmans, 2000)."], "quench_ps": 14.1, "partly_crystallised": false, "density_g_cm3": 2.432, "optical_permittivity_zz": 2.386, "gap_ev": {"r2scan": 4.753, "hse06": 5.858, "dielectric_dependent_pbe0": 8.317, "dielectric_dependent_pbe0_with_vibrations": 8.104}, "cations": {"Al": {"anions_around": 4.267, "median_bond_angstrom": 1.794}, "B": {"anions_around": 3.0, "median_bond_angstrom": 1.37}}, "largest_force_left_ev_angstrom": 0.051, "structure_from_learned_potential": {"lattice_angstrom": [[11.491, 0.0, 0.0], [0.0, 11.491, 0.0], [0.0, 0.0, 11.491]], "sites_fractional": [["B", 0.627, 0.5872, 0.142], ["O", 0.2093, 0.7351, 0.8057], ["O", 0.0037, 0.2072, 0.863], ["O", 0.9968, 0.0103, 0.9357], ["O", 0.3167, 0.5749, 0.3474], ["O", 0.7215, 0.3971, 0.349], ["O", 0.2717, 0.0626, 0.1089], ["B", 0.9402, 0.6597, 0.9889], ["O", 0.3494, 0.1314, 0.3488], ["O", 0.11, 0.711, 0.2979], ["O", 0.2967, 0.4812, 0.7331], ["O", 0.6938, 0.8989, 0.2241], ["O", 0.4143, 0.6693, 0.9685], ["O", 0.9756, 0.3919, 0.9467], ["Al", 0.3274, 0.182, 0.025], ["O", 0.2147, 0.8757, 0.5066], ["Al", 0.4406, 0.9532, 0.9298], ["Al", 0.6955, 0.1805, 0.0066], ["B", 0.8704, 0.4516, 0.9467], ["B", 0.436, 0.5556, 0.3841], ["O", 0.5535, 0.6735, 0.1741], ["B", 0.2214, 0.8555, 0.8202], ["B", 0.0072, 0.3251, 0.8528], ["Al", 0.2199, 0.5794, 0.8142], ["B", 0.0486, 0.6131, 0.3599], ["B", 0.5248, 0.9217, 0.5018], ["Al", 0.1206, 0.0365, 0.1513], ["O", 0.3049, 0.6495, 0.1296], ["O", 0.3559, 0.7563, 0.5978], ["Al", 0.3314, 0.9908, 0.2471], ["Al", 0.9276, 0.1404, 0.9867], ["Al", 0.0492, 0.0547, 0.7963], ["O", 0.1158, 0.9032, 0.782], ["O", 0.0122, 0.9941, 0.4872], ["B", 0.633, 0.8527, 0.8253], ["B", 0.9201, 0.208, 0.4432], ["Al", 0.2192, 0.4562, 0.3946], ["O", 0.6067, 0.0772, 0.0599], ["O", 0.2488, 0.3117, 0.3717], ["O", 0.9732, 0.6788, 0.098], ["B", 0.5259, 0.2689, 0.1507], ["O", 0.4164, 0.2672, 0.1108], ["Al", 0.5484, 0.6238, 0.9083], ["O", 0.7886, 0.1154, 0.8957], ["B", 0.8026, 0.8756, 0.1873], ["O", 0.4846, 0.0107, 0.2561], ["Al", 0.0496, 0.7492, 0.7691], ["O", 0.8644, 0.3966, 0.1979], ["O", 0.9688, 0.2176, 0.3362], ["O", 0.5876, 0.2446, 0.8816], ["B", 0.7694, 0.4424, 0.25], ["Al", 0.94, 0.9243, 0.5912], ["O", 0.7559, 0.6818, 0.5831], ["Al", 0.434, 0.7518, 0.126], ["Al", 0.149, 0.9936, 0.4396], ["O", 0.2414, 0.5488, 0.959], ["O", 0.5736, 0.8317, 0.5665], ["O", 0.5535, 0.2412, 0.2671], ["O", 0.554, 0.9375, 0.8341], ["Al", 0.7199, 0.8184, 0.6157], ["O", 0.548, 0.2306, 0.4828], ["O", 0.5524, 0.4832, 0.8384], ["Al", 0.9622, 0.8799, 0.0014], ["Al", 0.8984, 0.6464, 0.5628], ["O", 0.4296, 0.1091, 0.9251], ["O", 0.5258, 0.5917, 0.6741], ["O", 0.4705, 0.4449, 0.3774], ["O", 0.6251, 0.7414, 0.8594], ["Al", 0.7248, 0.068, 0.5171], ["Al", 0.1183, 0.2153, 0.5894], ["O", 0.442, 0.1977, 0.7398], ["O", 0.8739, 0.5715, 0.9481], ["O", 0.4939, 0.6457, 0.4279], ["O", 0.9707, 0.7531, 0.9073], ["O", 0.7145, 0.5426, 0.2048], ["B", 0.4913, 0.1836, 0.8525], ["O", 0.1596, 0.1268, 0.7134], ["O", 0.2424, 0.3071, 0.6401], ["Al", 0.7737, 0.0463, 0.7633], ["O", 0.3077, 0.9118, 0.8702], ["B", 0.3155, 0.6142, 0.016], ["O", 0.7313, 0.8879, 0.7586], ["O", 0.2189, 0.4862, 0.5423], ["B", 0.0084, 0.4929, 0.7154], ["O", 0.6794, 0.124, 0.6598], ["O", 0.3414, 0.8259, 0.2413], ["O", 0.7917, 0.9326, 0.5463], ["B", 0.3239, 0.8476, 0.5328], ["O", 0.7726, 0.391, 0.926], ["Al", 0.9201, 0.2528, 0.1992], ["O", 0.9671, 0.7757, 0.6408], ["O", 0.4792, 0.8829, 0.0606], ["Al", 0.504, 0.124, 0.3628], ["O", 0.8289, 0.8862, 0.0687], ["O", 0.0703, 0.5844, 0.7686], ["Al", 0.5837, 0.965, 0.15], ["O", 0.5876, 0.0155, 0.4601], ["O", 0.5778, 0.3874, 0.6546], ["O", 0.2555, 0.2455, 0.9094], ["O", 0.8257, 0.1932, 0.0906], ["O", 0.0311, 0.1563, 0.1156], ["O", 0.6087, 0.5428, 0.0274], ["O", 0.1971, 0.1404, 0.4778], ["O", 0.9213, 0.0217, 0.713], ["Al", 0.2605, 0.6974, 0.2693], ["Al", 0.0074, 0.7821, 0.2057], ["O", 0.177, 0.9929, 0.2902], ["Al", 0.4897, 0.6914, 0.5693], ["Al", 0.6248, 0.4006, 0.9536], ["O", 0.8862, 0.8428, 0.265], ["Al", 0.5678, 0.2381, 0.6383], ["O", 0.092, 0.5085, 0.3365], ["O", 0.9809, 0.239, 0.5422], ["O", 0.9314, 0.5172, 0.6353], ["B", 0.2546, 0.4297, 0.6362], ["O", 0.4093, 0.9233, 0.4826], ["O", 0.0707, 0.8919, 0.1133], ["B", 0.5521, 0.4846, 0.7143], ["B", 0.2652, 0.2009, 0.397], ["Al", 0.2775, 0.2187, 0.7653], ["O", 0.807, 0.1685, 0.4512], ["O", 0.9613, 0.6464, 0.4264], ["Al", 0.5856, 0.3485, 0.3816], ["O", 0.0368, 0.3785, 0.7494], ["O", 0.6175, 0.3122, 0.0836]]}, "structure_after_r2scan": {"lattice_angstrom": [[11.6, 0.041, -0.164], [0.041, 11.214, 0.043], [-0.164, 0.043, 11.685]], "sites_fractional": [["B", 0.6222, 0.5865, 0.1442], ["O", 0.2079, 0.7316, 0.8063], ["O", 0.9988, 0.2044, 0.8655], ["O", 0.9986, 0.0068, 0.9363], ["O", 0.3297, 0.5821, 0.34], ["O", 0.7328, 0.3907, 0.3436], ["O", 0.2684, 0.0649, 0.1071], ["B", 0.937, 0.6585, 0.9845], ["O", 0.3509, 0.131, 0.3507], ["O", 0.1104, 0.702, 0.2957], ["O", 0.2979, 0.477, 0.7451], ["O", 0.6934, 0.8923, 0.2136], ["O", 0.4061, 0.6645, 0.9722], ["O", 0.9704, 0.395, 0.9403], ["Al", 0.3254, 0.1845, 0.0224], ["O", 0.2146, 0.8629, 0.482], ["Al", 0.4411, 0.9539, 0.9274], ["Al", 0.6929, 0.1747, 0.0033], ["B", 0.8637, 0.4516, 0.9427], ["B", 0.4508, 0.5631, 0.3751], ["O", 0.543, 0.6672, 0.179], ["B", 0.2209, 0.8546, 0.8198], ["B", 0.0028, 0.3243, 0.8517], ["Al", 0.2153, 0.5728, 0.82], ["B", 0.0599, 0.6228, 0.3844], ["B", 0.5205, 0.9216, 0.504], ["Al", 0.1199, 0.0368, 0.1479], ["O", 0.295, 0.6548, 0.127], ["O", 0.3523, 0.7539, 0.5942], ["Al", 0.3297, 0.9958, 0.2466], ["Al", 0.9234, 0.1367, 0.9863], ["Al", 0.0455, 0.0569, 0.7983], ["O", 0.115, 0.9044, 0.7825], ["O", 0.0167, 0.9936, 0.4956], ["B", 0.6286, 0.8549, 0.8259], ["B", 0.917, 0.2072, 0.4397], ["Al", 0.252, 0.4626, 0.4095], ["O", 0.6025, 0.0731, 0.0559], ["O", 0.2506, 0.314, 0.3775], ["O", 0.9708, 0.6765, 0.0928], ["B", 0.527, 0.2672, 0.1491], ["O", 0.4169, 0.2652, 0.1107], ["Al", 0.5398, 0.6259, 0.9126], ["O", 0.7859, 0.1106, 0.8955], ["B", 0.8024, 0.8739, 0.1804], ["O", 0.4836, 0.0114, 0.2526], ["Al", 0.0481, 0.7485, 0.7704], ["O", 0.8679, 0.399, 0.1928], ["O", 0.9574, 0.2065, 0.3315], ["O", 0.5859, 0.2429, 0.882], ["B", 0.774, 0.442, 0.2464], ["Al", 0.9365, 0.9282, 0.5933], ["O", 0.757, 0.6788, 0.5812], ["Al", 0.427, 0.7512, 0.1259], ["Al", 0.1444, 0.9911, 0.4326], ["O", 0.2322, 0.5442, 0.9638], ["O", 0.5693, 0.8324, 0.5722], ["O", 0.5571, 0.239, 0.2649], ["O", 0.552, 0.9442, 0.8329], ["Al", 0.7166, 0.8159, 0.6172], ["O", 0.5527, 0.2353, 0.4806], ["O", 0.5466, 0.4832, 0.8431], ["Al", 0.964, 0.8759, 0.0038], ["Al", 0.8986, 0.6489, 0.5602], ["O", 0.4243, 0.1127, 0.9221], ["O", 0.5281, 0.5986, 0.6829], ["O", 0.487, 0.4519, 0.3569], ["O", 0.6183, 0.7439, 0.8668], ["Al", 0.7188, 0.0723, 0.5196], ["Al", 0.1189, 0.2141, 0.5844], ["O", 0.4381, 0.2017, 0.739], ["O", 0.8645, 0.5741, 0.9444], ["O", 0.5033, 0.6499, 0.4323], ["O", 0.9723, 0.7516, 0.9056], ["O", 0.7132, 0.5442, 0.2058], ["B", 0.4883, 0.1856, 0.8506], ["O", 0.1533, 0.1299, 0.7142], ["O", 0.238, 0.3115, 0.6393], ["Al", 0.7712, 0.045, 0.7632], ["O", 0.3091, 0.9106, 0.8674], ["B", 0.3069, 0.6127, 0.0181], ["O", 0.7254, 0.8851, 0.7587], ["O", 0.3153, 0.4815, 0.5441], ["B", 0.0075, 0.489, 0.7115], ["O", 0.6752, 0.1247, 0.66], ["O", 0.3398, 0.8302, 0.2388], ["O", 0.7879, 0.9338, 0.5506], ["B", 0.3214, 0.8433, 0.5231], ["O", 0.7673, 0.3882, 0.9261], ["Al", 0.9172, 0.249, 0.1951], ["O", 0.9646, 0.7769, 0.6438], ["O", 0.4744, 0.8811, 0.0583], ["Al", 0.5043, 0.1242, 0.36], ["O", 0.8315, 0.8889, 0.0655], ["O", 0.0683, 0.5807, 0.7678], ["Al", 0.5789, 0.9626, 0.1487], ["O", 0.5841, 0.0145, 0.4598], ["O", 0.5768, 0.3903, 0.6612], ["O", 0.2503, 0.2498, 0.9079], ["O", 0.8225, 0.1895, 0.0873], ["O", 0.0274, 0.1575, 0.1138], ["O", 0.6064, 0.5454, 0.0298], ["O", 0.2008, 0.1367, 0.4786], ["O", 0.9169, 0.0236, 0.7147], ["Al", 0.2592, 0.7015, 0.2666], ["Al", 0.0047, 0.7744, 0.2052], ["O", 0.1753, 0.0013, 0.2873], ["Al", 0.4854, 0.6887, 0.5715], ["Al", 0.6228, 0.4008, 0.9565], ["O", 0.8858, 0.8396, 0.2596], ["Al", 0.5639, 0.2405, 0.637], ["O", 0.115, 0.5207, 0.4049], ["O", 0.9849, 0.2447, 0.5315], ["O", 0.9363, 0.5143, 0.6261], ["B", 0.2847, 0.4286, 0.6399], ["O", 0.4059, 0.9245, 0.4819], ["O", 0.071, 0.8872, 0.117], ["B", 0.551, 0.4875, 0.7216], ["B", 0.2675, 0.1997, 0.4005], ["Al", 0.2712, 0.2221, 0.7665], ["O", 0.8057, 0.1691, 0.457], ["O", 0.9641, 0.6642, 0.4293], ["Al", 0.5965, 0.3484, 0.3748], ["O", 0.0322, 0.3726, 0.7485], ["O", 0.6156, 0.3103, 0.0831]]}, "run_times": ["r²SCAN and HSE06 on the channel's crystal in our DFT code (8 atoms): 40 s on 16 vCPUs (AMD EPYC).", "melt, quench and vibrations of the glass with PET-MAD, 6 runs (125 atoms): 1,230 to 2,895 s each on 4 vCPUs (AMD EPYC, Intel Xeon).", "r²SCAN relaxation of the glass in our DFT code, 6 runs (125 atoms): 151 to 278 s each on 16 vCPUs (AMD EPYC).", "levels of the glass in our DFT code, once with HSE06 and twice with dielectric-dependent PBE0, 6 runs (125 atoms): 172 to 465 s each on 16 vCPUs (AMD EPYC, Intel Xeon).", "melt and quench of the insulator on the channel with PET-MAD, 10 runs (254 atoms): 1,267 to 2,051 s each on 16 vCPUs (AMD EPYC).", "r²SCAN relaxation of the stack in our DFT code, 10 runs (254 atoms): 159 to 677 s each on 16 vCPUs (AMD EPYC, Intel Xeon)."]}